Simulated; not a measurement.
{"material": "amorphous Si₀.₇Sn₀.₃O₂ on GaN", "family": "amorphous insulators on GaN and silicon carbide", "design": {"channel": "GaN", "host": "Si", "guest": "Sn", "share": 0.3, "nitrogen": 0}, "what": "one periodic stack of amorphous Si₀.₇Sn₀.₃O₂ and GaN(0001), with two interfaces", "formula": "Ga120Sn12H18N120O89Si28", "method": "Quenched from the melt with the learned potential PET-MAD, and partly relaxed in r²SCAN with the channel's inner planes held. The barriers use this stack's line-up, HSE06 edges for the channel, and dielectric-dependent PBE0 edges for the vibrating glass. The channel is two mirrored halves, whose backs are capped with hydrogen and face each other across a gap.", "check_against_measurements": {"summary": "Barriers for holes were compared with 18 photoemission values from three groups, mostly of simple oxides on GaN. A change of insulator within one group's values was 0.63 eV off, against 1.03 eV for predicting no change, but among the metal oxides alone it was hardly better than predicting no change. Barriers for electrons failed the same check (1.6 eV off, no better than no change), and oxynitrides, the interface's own dipole and the other properties are unchecked.", "properties": {"barrier for holes": {"bar": "missed, with an error in a change of 0.63 eV, where 0.5 was allowed and predicting no change gives 1.03", "least_change_taken_as_resolved": "0.65 eV"}}, "failed": {"barrier for electrons": "an error in a change of 1.63 eV, against a bar of 0.50 and 1.60 for predicting no change"}}, "known_limit": "Against 12 measured cases on GaN and SiC, ten of this method's conduction edges were within about 0.8 eV, as often high as low. MgO's was about 3 eV too low, and that of an oxide of Al and Ti 1.5 eV too high. So a change in the barrier for electrons between insulators was no better than predicting none.", "caveats": ["By our own rule, a cell is partly crystallised if its cations' strongest Bragg peak is over half a perfect crystal's. Glassy ones have 0.15 to 0.4 of it, and some lie between.", "The hybrid's gaps of these glasses can miss those of real films by about 2 eV either way. Silica's is 9.9 eV against a measured 8.9 (Afanas'ev and Stesmans, 2000), and MgO's barriers on GaN are 2.3 eV for holes and 0.1 for electrons, against a measured 1.2 and 2.8 (Supardan and colleagues, 2019)."], "against_photoemission": "This very pair wasn't compared. In the check's SiO₂ on GaN, the barrier for holes is within 0.1 eV of the median of 2 series of measurements (whose values span 1.2 eV). This design may miss by another amount.", "quench_ps": 13.8, "partly_crystallised": false, "strongest_bragg_peak_of_the_cations": 0.182, "barriers_ev": {"electrons": 1.067, "holes": 2.627}, "r2scan_gap_at_one_k_point_ev": 0.098, "largest_force_left_ev_angstrom": 0.282, "structure_from_learned_potential": {"lattice_angstrom": [[9.567, 5.524, 0.0], [-9.567, 5.524, 0.0], [0.0, 0.0, 48.684]], "sites_fractional": [["Ga", 0.9909, 0.4893, 0.5796], ["Ga", 0.1667, 0.8365, 0.5767], ["Ga", 0.9983, 0.0001, 0.5749], ["Ga", 0.1676, 0.3319, 0.5766], ["Ga", 0.3382, 0.6686, 0.575], ["Ga", 0.3301, 0.1683, 0.577], ["Ga", 0.5061, 0.5029, 0.576], ["Ga", 0.6718, 0.8345, 0.5746], ["Ga", 0.5021, 0.0052, 0.5783], ["Ga", 0.6647, 0.3299, 0.5766], ["Ga", 0.8363, 0.6679, 0.577], ["Ga", 0.8308, 0.1602, 0.5737], ["N", 0.1647, 0.6627, 0.5667], ["N", 0.3325, 0.0021, 0.5637], ["N", 0.167, 0.1672, 0.5623], ["N", 0.3363, 0.5029, 0.5634], ["N", 0.5004, 0.8358, 0.5638], ["N", 0.4984, 0.3321, 0.5638], ["N", 0.672, 0.6664, 0.5617], ["N", 0.8334, 0.9979, 0.5609], ["N", 0.6631, 0.1637, 0.5615], ["N", 0.833, 0.4985, 0.5635], ["N", 0.002, 0.8345, 0.5625], ["N", 0.0023, 0.3326, 0.5632], ["Ga", 0.1652, 0.6654, 0.5241], ["Ga", 0.3336, 0.0008, 0.5237], ["Ga", 0.167, 0.1667, 0.523], ["Ga", 0.3339, 0.5001, 0.5231], ["Ga", 0.5006, 0.8348, 0.5233], ["Ga", 0.5, 0.3329, 0.5236], ["Ga", 0.6681, 0.6665, 0.5227], ["Ga", 0.8335, 0.9998, 0.522], ["Ga", 0.6655, 0.1661, 0.5227], ["Ga", 0.8332, 0.4998, 0.5238], ["Ga", 0.9997, 0.8333, 0.5231], ["Ga", 0.0007, 0.3338, 0.5234], ["N", 0.0, 0.5, 0.5098], ["N", 0.1667, 0.8333, 0.5098], ["N", 0.0, 0.0, 0.5098], ["N", 0.1667, 0.3333, 0.5098], ["N", 0.3333, 0.6667, 0.5098], ["N", 0.3333, 0.1667, 0.5098], ["N", 0.5, 0.5, 0.5098], ["N", 0.6667, 0.8333, 0.5098], ["N", 0.5, 0.0, 0.5098], ["N", 0.6667, 0.3333, 0.5098], ["N", 0.8333, 0.6667, 0.5098], ["N", 0.8333, 0.1667, 0.5098], ["Ga", 0.0, 0.5, 0.4696], ["Ga", 0.1667, 0.8333, 0.4696], ["Ga", 0.0, 0.0, 0.4696], ["Ga", 0.1667, 0.3333, 0.4696], ["Ga", 0.3333, 0.6667, 0.4696], ["Ga", 0.3333, 0.1667, 0.4696], ["Ga", 0.5, 0.5, 0.4696], ["Ga", 0.6667, 0.8333, 0.4696], ["Ga", 0.5, 0.0, 0.4696], ["Ga", 0.6667, 0.3333, 0.4696], ["Ga", 0.8333, 0.6667, 0.4696], ["Ga", 0.8333, 0.1667, 0.4696], ["N", 0.1667, 0.6667, 0.4565], ["N", 0.3333, 1.0, 0.4565], ["N", 0.1667, 0.1667, 0.4565], ["N", 0.3333, 0.5, 0.4565], ["N", 0.5, 0.8333, 0.4565], ["N", 0.5, 0.3333, 0.4565], ["N", 0.6667, 0.6667, 0.4565], ["N", 0.8333, 1.0, 0.4565], ["N", 0.6667, 0.1667, 0.4565], ["N", 0.8333, 0.5, 0.4565], ["N", 0.0, 0.8333, 0.4565], ["N", 1.0, 0.3333, 0.4565], ["Ga", 0.1667, 0.6667, 0.4163], ["Ga", 0.3333, 1.0, 0.4163], ["Ga", 0.1667, 0.1667, 0.4163], ["Ga", 0.3333, 0.5, 0.4163], ["Ga", 0.5, 0.8333, 0.4163], ["Ga", 0.5, 0.3333, 0.4163], ["Ga", 0.6667, 0.6667, 0.4163], ["Ga", 0.8333, 1.0, 0.4163], ["Ga", 0.6667, 0.1667, 0.4163], ["Ga", 0.8333, 0.5, 0.4163], ["Ga", 0.0, 0.8333, 0.4163], ["Ga", 1.0, 0.3333, 0.4163], ["N", 0.0, 0.5, 0.4031], ["N", 0.1667, 0.8333, 0.4031], ["N", 0.0, 0.0, 0.4031], ["N", 0.1667, 0.3333, 0.4031], ["N", 0.3333, 0.6667, 0.4031], ["N", 0.3333, 0.1667, 0.4031], ["N", 0.5, 0.5, 0.4031], ["N", 0.6667, 0.8333, 0.4031], ["N", 0.5, 0.0, 0.4031], ["N", 0.6667, 0.3333, 0.4031], ["N", 0.8333, 0.6667, 0.4031], ["N", 0.8333, 0.1667, 0.4031], ["Ga", 0.0, 0.5, 0.3629], ["Ga", 0.1667, 0.8333, 0.3629], ["Ga", 0.0, 0.0, 0.3629], ["Ga", 0.1667, 0.3333, 0.3629], ["Ga", 0.3333, 0.6667, 0.3629], ["Ga", 0.3333, 0.1667, 0.3629], ["Ga", 0.5, 0.5, 0.3629], ["Ga", 0.6667, 0.8333, 0.3629], ["Ga", 0.5, 0.0, 0.3629], ["Ga", 0.6667, 0.3333, 0.3629], ["Ga", 0.8333, 0.6667, 0.3629], ["Ga", 0.8333, 0.1667, 0.3629], ["N", 0.1667, 0.6667, 0.3498], ["N", 0.3333, 1.0, 0.3498], ["N", 0.1667, 0.1667, 0.3498], ["N", 0.3333, 0.5, 0.3498], ["N", 0.5, 0.8333, 0.3498], ["N", 0.5, 0.3333, 0.3498], ["N", 0.6667, 0.6667, 0.3498], ["N", 0.8333, 1.0, 0.3498], ["N", 0.6667, 0.1667, 0.3498], ["N", 0.8333, 0.5, 0.3498], ["N", 0.0, 0.8333, 0.3498], ["N", 1.0, 0.3333, 0.3498], ["H", 0.3333, 1.0, 0.3288], ["H", 0.1667, 0.1667, 0.3288], ["H", 0.3333, 0.5, 0.3288], ["H", 0.5, 0.8333, 0.3288], ["H", 0.6667, 0.6667, 0.3288], ["H", 0.6667, 0.1667, 0.3288], ["H", 0.8333, 0.5, 0.3288], ["H", 0.0, 0.8333, 0.3288], ["H", 1.0, 0.3333, 0.3288], ["Ga", 1.0, 0.4994, 0.0006], ["Ga", 0.1734, 0.837, 0.9982], ["Ga", 0.0065, 0.0067, 0.9968], ["Ga", 0.1699, 0.334, 0.9999], ["Ga", 0.3315, 0.6653, 0.0028], ["Ga", 0.3323, 0.1692, 0.9982], ["Ga", 0.5009, 0.4982, 0.9996], ["Ga", 0.6608, 0.829, 0.9985], ["Ga", 0.5003, 0.9997, 0.0023], ["Ga", 0.6606, 0.3304, 0.9995], ["Ga", 0.8376, 0.6733, 0.9975], ["Ga", 0.8343, 0.165, 0.0052], ["N", 0.1652, 0.6674, 0.014], ["N", 0.3349, 0.0036, 0.0132], ["N", 0.1665, 0.1674, 0.0144], ["N", 0.3361, 0.5016, 0.0137], ["N", 0.4995, 0.832, 0.0145], ["N", 0.4972, 0.3323, 0.0139], ["N", 0.6695, 0.6681, 0.0126], ["N", 0.8307, 0.9948, 0.0117], ["N", 0.6705, 0.1689, 0.0145], ["N", 0.8308, 0.5005, 0.0114], ["N", 0.0066, 0.8392, 0.0116], ["N", 0.0006, 0.3316, 0.0138], ["Ga", 0.1666, 0.6678, 0.0534], ["Ga", 0.3324, 0.0009, 0.0528], ["Ga", 0.1668, 0.1662, 0.053], ["Ga", 0.3341, 0.4996, 0.0533], ["Ga", 0.5007, 0.8332, 0.0537], ["Ga", 0.4984, 0.3325, 0.053], ["Ga", 0.6673, 0.6665, 0.0524], ["Ga", 0.8335, 0.9974, 0.0528], ["Ga", 0.6666, 0.1675, 0.0541], ["Ga", 0.8324, 0.5005, 0.0522], ["Ga", 0.0016, 0.8349, 0.0518], ["Ga", 0.0017, 0.334, 0.0538], ["N", 0.0, 0.5, 0.0665], ["N", 0.1667, 0.8333, 0.0665], ["N", 0.0, 0.0, 0.0665], ["N", 0.1667, 0.3333, 0.0665], ["N", 0.3333, 0.6667, 0.0665], ["N", 0.3333, 0.1667, 0.0665], ["N", 0.5, 0.5, 0.0665], ["N", 0.6667, 0.8333, 0.0665], ["N", 0.5, 0.0, 0.0665], ["N", 0.6667, 0.3333, 0.0665], ["N", 0.8333, 0.6667, 0.0665], ["N", 0.8333, 0.1667, 0.0665], ["Ga", 0.0, 0.5, 0.1067], ["Ga", 0.1667, 0.8333, 0.1067], ["Ga", 0.0, 0.0, 0.1067], ["Ga", 0.1667, 0.3333, 0.1067], ["Ga", 0.3333, 0.6667, 0.1067], ["Ga", 0.3333, 0.1667, 0.1067], ["Ga", 0.5, 0.5, 0.1067], ["Ga", 0.6667, 0.8333, 0.1067], ["Ga", 0.5, 0.0, 0.1067], ["Ga", 0.6667, 0.3333, 0.1067], ["Ga", 0.8333, 0.6667, 0.1067], ["Ga", 0.8333, 0.1667, 0.1067], ["N", 0.1667, 0.6667, 0.1198], ["N", 0.3333, 1.0, 0.1198], ["N", 0.1667, 0.1667, 0.1198], ["N", 0.3333, 0.5, 0.1198], ["N", 0.5, 0.8333, 0.1198], ["N", 0.5, 0.3333, 0.1198], ["N", 0.6667, 0.6667, 0.1198], ["N", 0.8333, 1.0, 0.1198], ["N", 0.6667, 0.1667, 0.1198], ["N", 0.8333, 0.5, 0.1198], ["N", 0.0, 0.8333, 0.1198], ["N", 1.0, 0.3333, 0.1198], ["Ga", 0.1667, 0.6667, 0.16], ["Ga", 0.3333, 1.0, 0.16], ["Ga", 0.1667, 0.1667, 0.16], ["Ga", 0.3333, 0.5, 0.16], ["Ga", 0.5, 0.8333, 0.16], ["Ga", 0.5, 0.3333, 0.16], ["Ga", 0.6667, 0.6667, 0.16], ["Ga", 0.8333, 1.0, 0.16], ["Ga", 0.6667, 0.1667, 0.16], ["Ga", 0.8333, 0.5, 0.16], ["Ga", 0.0, 0.8333, 0.16], ["Ga", 1.0, 0.3333, 0.16], ["N", 0.0, 0.5, 0.1732], ["N", 0.1667, 0.8333, 0.1732], ["N", 0.0, 0.0, 0.1732], ["N", 0.1667, 0.3333, 0.1732], ["N", 0.3333, 0.6667, 0.1732], ["N", 0.3333, 0.1667, 0.1732], ["N", 0.5, 0.5, 0.1732], ["N", 0.6667, 0.8333, 0.1732], ["N", 0.5, 0.0, 0.1732], ["N", 0.6667, 0.3333, 0.1732], ["N", 0.8333, 0.6667, 0.1732], ["N", 0.8333, 0.1667, 0.1732], ["Ga", 0.0, 0.5, 0.2134], ["Ga", 0.1667, 0.8333, 0.2134], ["Ga", 0.0, 0.0, 0.2134], ["Ga", 0.1667, 0.3333, 0.2134], ["Ga", 0.3333, 0.6667, 0.2134], ["Ga", 0.3333, 0.1667, 0.2134], ["Ga", 0.5, 0.5, 0.2134], ["Ga", 0.6667, 0.8333, 0.2134], ["Ga", 0.5, 0.0, 0.2134], ["Ga", 0.6667, 0.3333, 0.2134], ["Ga", 0.8333, 0.6667, 0.2134], ["Ga", 0.8333, 0.1667, 0.2134], ["N", 0.1667, 0.6667, 0.2265], ["N", 0.3333, 1.0, 0.2265], ["N", 0.1667, 0.1667, 0.2265], ["N", 0.3333, 0.5, 0.2265], ["N", 0.5, 0.8333, 0.2265], ["N", 0.5, 0.3333, 0.2265], ["N", 0.6667, 0.6667, 0.2265], ["N", 0.8333, 1.0, 0.2265], ["N", 0.6667, 0.1667, 0.2265], ["N", 0.8333, 0.5, 0.2265], ["N", 0.0, 0.8333, 0.2265], ["N", 1.0, 0.3333, 0.2265], ["H", 0.3333, 1.0, 0.2475], ["H", 0.1667, 0.1667, 0.2475], ["H", 0.3333, 0.5, 0.2475], ["H", 0.5, 0.8333, 0.2475], ["H", 0.6667, 0.6667, 0.2475], ["H", 0.6667, 0.1667, 0.2475], ["H", 0.8333, 0.5, 0.2475], ["H", 0.0, 0.8333, 0.2475], ["H", 1.0, 0.3333, 0.2475], ["Sn", 0.1195, 0.2095, 0.74], ["O", 0.9563, 0.5456, 0.7321], ["Si", 0.0131, 0.506, 0.9339], ["O", 0.2682, 0.1703, 0.8713], ["O", 0.3676, 0.3719, 0.6567], ["Sn", 0.2234, 0.5273, 0.7168], ["O", 0.7828, 0.8726, 0.7984], ["Sn", 0.7072, 0.8453, 0.8402], ["O", 0.0268, 0.655, 0.6545], ["O", 0.5239, 0.9999, 0.966], ["O", 0.8747, 0.7237, 0.9619], ["Sn", 0.4066, 0.8472, 0.7483], ["O", 0.5808, 0.6356, 0.7798], ["O", 0.2154, 0.8287, 0.9619], ["O", 0.0579, 0.7446, 0.8184], ["Si", 0.9602, 0.8386, 0.8768], ["O", 0.4129, 0.0205, 0.7363], ["O", 0.6379, 0.6999, 0.6573], ["O", 0.8556, 0.9826, 0.6592], ["O", 0.5603, 0.8792, 0.8229], ["O", 0.0162, 0.0677, 0.9618], ["O", 0.0178, 0.8815, 0.6526], ["Sn", 0.3525, 0.266, 0.6904], ["O", 0.3685, 0.63, 0.8066], ["Si", 0.4878, 0.7357, 0.9436], ["O", 0.1031, 0.838, 0.8669], ["O", 0.3975, 0.2027, 0.7703], ["O", 0.3021, 0.8532, 0.6635], ["Sn", 0.3758, 0.6261, 0.8791], ["O", 0.7722, 0.8119, 0.7007], ["Si", 0.0129, 0.7585, 0.6336], ["Sn", 0.9069, 0.3613, 0.7626], ["Si", 0.1829, 0.843, 0.8388], ["O", 0.1787, 0.2132, 0.9174], ["O", 0.9933, 0.0221, 0.611], ["O", 0.8833, 0.6813, 0.6131], ["Si", 0.9292, 0.0971, 0.8736], ["O", 0.6259, 0.8031, 0.9614], ["O", 0.3138, 0.1689, 0.6162], ["Si", 0.5389, 0.5069, 0.9307], ["O", 0.4919, 0.2882, 0.7191], ["O", 0.3615, 0.6319, 0.7523], ["O", 0.7424, 0.2997, 0.8917], ["O", 0.5727, 0.7125, 0.8668], ["Si", 0.799, 0.2766, 0.6231], ["Sn", 0.7876, 0.0079, 0.7656], ["O", 0.503, 0.2153, 0.8543], ["O", 0.0344, 0.4837, 0.9656], ["O", 0.6082, 0.9048, 0.6762], ["O", 0.4191, 0.6753, 0.6286], ["O", 0.48, 0.3648, 0.9134], ["O", 0.2831, 0.1471, 0.9623], ["O", 0.8019, 0.1453, 0.61], ["O", 0.3895, 0.6673, 0.6978], ["O", 0.9564, 0.5052, 0.791], ["Si", 0.3916, 0.1527, 0.7385], ["O", 0.0859, 0.3849, 0.7465], ["O", 0.2018, 0.3373, 0.9638], ["O", 0.4238, 0.8168, 0.9252], ["O", 0.8381, 0.7734, 0.8535], ["Sn", 0.5481, 0.2567, 0.8931], ["O", 0.4666, 0.6077, 0.9234], ["O", 0.4678, 0.986, 0.6148], ["Si", 0.7469, 0.7297, 0.7809], ["O", 0.0728, 0.2445, 0.8703], ["Sn", 0.4178, 0.7712, 0.6636], ["Sn", 0.339, 0.0099, 0.6385], ["O", 0.2104, 0.344, 0.6127], ["O", 0.9921, 0.7867, 0.717], ["O", 0.1595, 0.6391, 0.9229], ["Si", 0.5856, 0.1397, 0.9477], ["O", 0.6035, 0.8993, 0.7501], ["O", 0.8171, 0.813, 0.7523], ["O", 0.6716, 0.2993, 0.6129], ["O", 0.3432, 0.6758, 0.9642], ["O", 0.2931, 0.7833, 0.8388], ["O", 0.8348, 0.1148, 0.8969], ["O", 0.1296, 0.1549, 0.6541], ["O", 0.2154, 0.7294, 0.728], ["O", 0.5236, 0.491, 0.9633], ["O", 0.9439, 0.7719, 0.9072], ["O", 0.9811, 0.3713, 0.9159], ["O", 0.0616, 0.7567, 0.7663], ["Si", 0.4138, 0.5791, 0.7791], ["O", 0.4908, 0.1095, 0.9205], ["Si", 0.9739, 0.6588, 0.7922], ["O", 0.738, 0.3324, 0.7424], ["O", 0.3281, 0.4274, 0.8807], ["Si", 0.0642, 0.7148, 0.7347], ["Si", 0.2578, 0.2665, 0.6339], ["O", 0.8191, 0.6456, 0.7924], ["Si", 0.3452, 0.1624, 0.8436], ["O", 0.5999, 0.2711, 0.9652], ["Si", 0.2752, 0.7547, 0.9429], ["Si", 0.2128, 0.2673, 0.8859], ["Si", 0.7833, 0.4647, 0.7219], ["Si", 0.8301, 0.7488, 0.7224], ["O", 0.9215, 0.0825, 0.7349], ["O", 0.8859, 0.5361, 0.931], ["O", 0.7473, 0.1842, 0.9399], ["O", 0.255, 0.3564, 0.7135], ["Si", 0.7197, 0.8527, 0.6728], ["O", 0.1443, 0.1659, 0.7784], ["O", 0.8095, 0.271, 0.656], ["O", 0.7382, 0.5815, 0.7293], ["O", 0.9479, 0.4281, 0.6157], ["O", 0.678, 0.8134, 0.6107], ["O", 0.6962, 0.6034, 0.9209], ["Sn", 0.9387, 0.4632, 0.6663], ["Si", 0.5697, 0.6729, 0.6267], ["Si", 0.8243, 0.2419, 0.9102], ["O", 0.7869, 0.4542, 0.6897], ["O", 0.2728, 0.007, 0.8305], ["Si", 0.9933, 0.0096, 0.6434], ["O", 0.3594, 0.8496, 0.7872], ["O", 0.2355, 0.1198, 0.7249], ["Si", 0.8541, 0.6644, 0.9309], ["O", 0.8365, 0.186, 0.7831], ["O", 0.3678, 0.1191, 0.6713], ["O", 0.5386, 0.5291, 0.6125], ["O", 0.0835, 0.4591, 0.6878], ["O", 0.8371, 0.0433, 0.8462], ["Si", 0.3075, 0.2571, 0.7874], ["O", 0.9805, 0.9907, 0.8838], ["Si", 0.3996, 0.7903, 0.8139], ["O", 0.3454, 0.4131, 0.7776], ["O", 0.1613, 0.8511, 0.6151], ["O", 0.3403, 0.2618, 0.8196], ["Si", 0.1703, 0.1891, 0.9503]]}, "structure_after_r2scan": {"lattice_angstrom": [[9.567, 5.524, 0.0], [-9.567, 5.524, 0.0], [0.0, 0.0, 48.684]], "sites_fractional": [["Ga", 0.9931, 0.4911, 0.5772], ["Ga", 0.164, 0.8351, 0.5763], ["Ga", 0.996, 0.9998, 0.5756], ["Ga", 0.1663, 0.3322, 0.5766], ["Ga", 0.3341, 0.6681, 0.571], ["Ga", 0.329, 0.1678, 0.5771], ["Ga", 0.5046, 0.504, 0.5772], ["Ga", 0.6647, 0.8315, 0.576], ["Ga", 0.4979, 0.0038, 0.5783], ["Ga", 0.6669, 0.3312, 0.5771], ["Ga", 0.8363, 0.6679, 0.5766], ["Ga", 0.8301, 0.1608, 0.574], ["N", 0.1625, 0.6642, 0.5648], ["N", 0.3297, 0.0016, 0.5638], ["N", 0.1651, 0.1663, 0.5628], ["N", 0.3351, 0.5014, 0.5632], ["N", 0.4978, 0.8374, 0.563], ["N", 0.4987, 0.333, 0.5647], ["N", 0.6702, 0.6671, 0.5627], ["N", 0.8288, 0.9949, 0.562], ["N", 0.6619, 0.1636, 0.5622], ["N", 0.8324, 0.4996, 0.563], ["N", 0.0008, 0.8355, 0.5626], ["N", 0.0018, 0.331, 0.5625], ["Ga", 0.1643, 0.6661, 0.5231], ["Ga", 0.3334, 0.0008, 0.5236], ["Ga", 0.1665, 0.1664, 0.5231], ["Ga", 0.3337, 0.4988, 0.5228], ["Ga", 0.5014, 0.836, 0.5228], ["Ga", 0.5002, 0.3331, 0.5239], ["Ga", 0.6678, 0.6668, 0.5232], ["Ga", 0.8328, 0.9992, 0.5226], ["Ga", 0.6654, 0.1662, 0.523], ["Ga", 0.8327, 0.4999, 0.5234], ["Ga", 0.9996, 0.8336, 0.523], ["Ga", 0.0006, 0.3332, 0.523], ["N", 0.0, 0.5, 0.5098], ["N", 0.1667, 0.8333, 0.5098], ["N", 0.0, 0.0, 0.5098], ["N", 0.1667, 0.3333, 0.5098], ["N", 0.3333, 0.6667, 0.5098], ["N", 0.3333, 0.1667, 0.5098], ["N", 0.5, 0.5, 0.5098], ["N", 0.6667, 0.8333, 0.5098], ["N", 0.5, 0.0, 0.5098], ["N", 0.6667, 0.3333, 0.5098], ["N", 0.8333, 0.6667, 0.5098], ["N", 0.8333, 0.1667, 0.5098], ["Ga", 0.0, 0.5, 0.4696], ["Ga", 0.1667, 0.8333, 0.4696], ["Ga", 0.0, 0.0, 0.4696], ["Ga", 0.1667, 0.3333, 0.4696], ["Ga", 0.3333, 0.6667, 0.4696], ["Ga", 0.3333, 0.1667, 0.4696], ["Ga", 0.5, 0.5, 0.4696], ["Ga", 0.6667, 0.8333, 0.4696], ["Ga", 0.5, 0.0, 0.4696], ["Ga", 0.6667, 0.3333, 0.4696], ["Ga", 0.8333, 0.6667, 0.4696], ["Ga", 0.8333, 0.1667, 0.4696], ["N", 0.1667, 0.6667, 0.4565], ["N", 0.3333, 1.0, 0.4565], ["N", 0.1667, 0.1667, 0.4565], ["N", 0.3333, 0.5, 0.4565], ["N", 0.5, 0.8333, 0.4565], ["N", 0.5, 0.3333, 0.4565], ["N", 0.6667, 0.6667, 0.4565], ["N", 0.8333, 1.0, 0.4565], ["N", 0.6667, 0.1667, 0.4565], ["N", 0.8333, 0.5, 0.4565], ["N", 0.0, 0.8333, 0.4565], ["N", 1.0, 0.3333, 0.4565], ["Ga", 0.1667, 0.6667, 0.4163], ["Ga", 0.3333, 1.0, 0.4163], ["Ga", 0.1667, 0.1667, 0.4163], ["Ga", 0.3333, 0.5, 0.4163], ["Ga", 0.5, 0.8333, 0.4163], ["Ga", 0.5, 0.3333, 0.4163], ["Ga", 0.6667, 0.6667, 0.4163], ["Ga", 0.8333, 1.0, 0.4163], ["Ga", 0.6667, 0.1667, 0.4163], ["Ga", 0.8333, 0.5, 0.4163], ["Ga", 0.0, 0.8333, 0.4163], ["Ga", 1.0, 0.3333, 0.4163], ["N", 0.0, 0.5, 0.4031], ["N", 0.1667, 0.8333, 0.4031], ["N", 0.0, 0.0, 0.4031], ["N", 0.1667, 0.3333, 0.4031], ["N", 0.3333, 0.6667, 0.4031], ["N", 0.3333, 0.1667, 0.4031], ["N", 0.5, 0.5, 0.4031], ["N", 0.6667, 0.8333, 0.4031], ["N", 0.5, 0.0, 0.4031], ["N", 0.6667, 0.3333, 0.4031], ["N", 0.8333, 0.6667, 0.4031], ["N", 0.8333, 0.1667, 0.4031], ["Ga", 0.0, 0.5, 0.3629], ["Ga", 0.1667, 0.8333, 0.3629], ["Ga", 0.0, 0.0, 0.3629], ["Ga", 0.1667, 0.3333, 0.3629], ["Ga", 0.3333, 0.6667, 0.3629], ["Ga", 0.3333, 0.1667, 0.3629], ["Ga", 0.5, 0.5, 0.3629], ["Ga", 0.6667, 0.8333, 0.3629], ["Ga", 0.5, 0.0, 0.3629], ["Ga", 0.6667, 0.3333, 0.3629], ["Ga", 0.8333, 0.6667, 0.3629], ["Ga", 0.8333, 0.1667, 0.3629], ["N", 0.1667, 0.6667, 0.3498], ["N", 0.3333, 1.0, 0.3498], ["N", 0.1667, 0.1667, 0.3498], ["N", 0.3333, 0.5, 0.3498], ["N", 0.5, 0.8333, 0.3498], ["N", 0.5, 0.3333, 0.3498], ["N", 0.6667, 0.6667, 0.3498], ["N", 0.8333, 1.0, 0.3498], ["N", 0.6667, 0.1667, 0.3498], ["N", 0.8333, 0.5, 0.3498], ["N", 0.0, 0.8333, 0.3498], ["N", 1.0, 0.3333, 0.3498], ["H", 0.3333, 1.0, 0.3288], ["H", 0.1667, 0.1667, 0.3288], ["H", 0.3333, 0.5, 0.3288], ["H", 0.5, 0.8333, 0.3288], ["H", 0.6667, 0.6667, 0.3288], ["H", 0.6667, 0.1667, 0.3288], ["H", 0.8333, 0.5, 0.3288], ["H", 0.0, 0.8333, 0.3288], ["H", 1.0, 0.3333, 0.3288], ["Ga", 0.0005, 0.5008, 0.9999], ["Ga", 0.1744, 0.8352, 0.9977], ["Ga", 0.0062, 0.0062, 0.9977], ["Ga", 0.1697, 0.3346, 0.0008], ["Ga", 0.3352, 0.6655, 0.0042], ["Ga", 0.3318, 0.1705, 0.9974], ["Ga", 0.5015, 0.4976, 0.0015], ["Ga", 0.6666, 0.8319, 0.0005], ["Ga", 0.501, 0.999, 0.0021], ["Ga", 0.6592, 0.3285, 1.0], ["Ga", 0.8386, 0.6717, 0.9984], ["Ga", 0.836, 0.1663, 0.0053], ["N", 0.1675, 0.6674, 0.0134], ["N", 0.3347, 0.0035, 0.0122], ["N", 0.1673, 0.168, 0.0144], ["N", 0.336, 0.5006, 0.0143], ["N", 0.5023, 0.8332, 0.0146], ["N", 0.4968, 0.331, 0.0141], ["N", 0.6706, 0.6675, 0.0129], ["N", 0.834, 0.9976, 0.0126], ["N", 0.6702, 0.1674, 0.0141], ["N", 0.8306, 0.4986, 0.0114], ["N", 0.0081, 0.8383, 0.0114], ["N", 0.0009, 0.335, 0.0134], ["Ga", 0.1663, 0.6677, 0.0535], ["Ga", 0.3321, 0.001, 0.0525], ["Ga", 0.1672, 0.1664, 0.0532], ["Ga", 0.3337, 0.4992, 0.054], ["Ga", 0.501, 0.8338, 0.0542], ["Ga", 0.4983, 0.3319, 0.0534], ["Ga", 0.6676, 0.6664, 0.0531], ["Ga", 0.8341, 0.9985, 0.0535], ["Ga", 0.6664, 0.1673, 0.0542], ["Ga", 0.8324, 0.5, 0.0524], ["Ga", 0.002, 0.8348, 0.0521], ["Ga", 0.0016, 0.3347, 0.0539], ["N", 0.0, 0.5, 0.0665], ["N", 0.1667, 0.8333, 0.0665], ["N", 0.0, 0.0, 0.0665], ["N", 0.1667, 0.3333, 0.0665], ["N", 0.3333, 0.6667, 0.0665], ["N", 0.3333, 0.1667, 0.0665], ["N", 0.5, 0.5, 0.0665], ["N", 0.6667, 0.8333, 0.0665], ["N", 0.5, 0.0, 0.0665], ["N", 0.6667, 0.3333, 0.0665], ["N", 0.8333, 0.6667, 0.0665], ["N", 0.8333, 0.1667, 0.0665], ["Ga", 0.0, 0.5, 0.1067], ["Ga", 0.1667, 0.8333, 0.1067], ["Ga", 0.0, 0.0, 0.1067], ["Ga", 0.1667, 0.3333, 0.1067], ["Ga", 0.3333, 0.6667, 0.1067], ["Ga", 0.3333, 0.1667, 0.1067], ["Ga", 0.5, 0.5, 0.1067], ["Ga", 0.6667, 0.8333, 0.1067], ["Ga", 0.5, 0.0, 0.1067], ["Ga", 0.6667, 0.3333, 0.1067], ["Ga", 0.8333, 0.6667, 0.1067], ["Ga", 0.8333, 0.1667, 0.1067], ["N", 0.1667, 0.6667, 0.1198], ["N", 0.3333, 1.0, 0.1198], ["N", 0.1667, 0.1667, 0.1198], ["N", 0.3333, 0.5, 0.1198], ["N", 0.5, 0.8333, 0.1198], ["N", 0.5, 0.3333, 0.1198], ["N", 0.6667, 0.6667, 0.1198], ["N", 0.8333, 1.0, 0.1198], ["N", 0.6667, 0.1667, 0.1198], ["N", 0.8333, 0.5, 0.1198], ["N", 0.0, 0.8333, 0.1198], ["N", 1.0, 0.3333, 0.1198], ["Ga", 0.1667, 0.6667, 0.16], ["Ga", 0.3333, 1.0, 0.16], ["Ga", 0.1667, 0.1667, 0.16], ["Ga", 0.3333, 0.5, 0.16], ["Ga", 0.5, 0.8333, 0.16], ["Ga", 0.5, 0.3333, 0.16], ["Ga", 0.6667, 0.6667, 0.16], ["Ga", 0.8333, 1.0, 0.16], ["Ga", 0.6667, 0.1667, 0.16], ["Ga", 0.8333, 0.5, 0.16], ["Ga", 0.0, 0.8333, 0.16], ["Ga", 1.0, 0.3333, 0.16], ["N", 0.0, 0.5, 0.1732], ["N", 0.1667, 0.8333, 0.1732], ["N", 0.0, 0.0, 0.1732], ["N", 0.1667, 0.3333, 0.1732], ["N", 0.3333, 0.6667, 0.1732], ["N", 0.3333, 0.1667, 0.1732], ["N", 0.5, 0.5, 0.1732], ["N", 0.6667, 0.8333, 0.1732], ["N", 0.5, 0.0, 0.1732], ["N", 0.6667, 0.3333, 0.1732], ["N", 0.8333, 0.6667, 0.1732], ["N", 0.8333, 0.1667, 0.1732], ["Ga", 0.0, 0.5, 0.2134], ["Ga", 0.1667, 0.8333, 0.2134], ["Ga", 0.0, 0.0, 0.2134], ["Ga", 0.1667, 0.3333, 0.2134], ["Ga", 0.3333, 0.6667, 0.2134], ["Ga", 0.3333, 0.1667, 0.2134], ["Ga", 0.5, 0.5, 0.2134], ["Ga", 0.6667, 0.8333, 0.2134], ["Ga", 0.5, 0.0, 0.2134], ["Ga", 0.6667, 0.3333, 0.2134], ["Ga", 0.8333, 0.6667, 0.2134], ["Ga", 0.8333, 0.1667, 0.2134], ["N", 0.1667, 0.6667, 0.2265], ["N", 0.3333, 1.0, 0.2265], ["N", 0.1667, 0.1667, 0.2265], ["N", 0.3333, 0.5, 0.2265], ["N", 0.5, 0.8333, 0.2265], ["N", 0.5, 0.3333, 0.2265], ["N", 0.6667, 0.6667, 0.2265], ["N", 0.8333, 1.0, 0.2265], ["N", 0.6667, 0.1667, 0.2265], ["N", 0.8333, 0.5, 0.2265], ["N", 0.0, 0.8333, 0.2265], ["N", 1.0, 0.3333, 0.2265], ["H", 0.3333, 1.0, 0.2475], ["H", 0.1667, 0.1667, 0.2475], ["H", 0.3333, 0.5, 0.2475], ["H", 0.5, 0.8333, 0.2475], ["H", 0.6667, 0.6667, 0.2475], ["H", 0.6667, 0.1667, 0.2475], ["H", 0.8333, 0.5, 0.2475], ["H", 0.0, 0.8333, 0.2475], ["H", 1.0, 0.3333, 0.2475], ["Sn", 0.0996, 0.2032, 0.7415], ["O", 0.9175, 0.5232, 0.7375], ["Si", 0.0257, 0.5221, 0.931], ["O", 0.2594, 0.1967, 0.8726], ["O", 0.3634, 0.366, 0.6584], ["Sn", 0.2062, 0.526, 0.7235], ["O", 0.754, 0.866, 0.8009], ["Sn", 0.6805, 0.8609, 0.8409], ["O", 0.0012, 0.6463, 0.6559], ["O", 0.5155, 0.992, 0.9651], ["O", 0.8729, 0.7089, 0.9622], ["Sn", 0.3796, 0.83, 0.7497], ["O", 0.5475, 0.6225, 0.7868], ["O", 0.2186, 0.819, 0.9604], ["O", 0.021, 0.7222, 0.8241], ["Si", 0.9168, 0.8365, 0.8781], ["O", 0.3871, 0.0066, 0.7388], ["O", 0.6597, 0.7043, 0.6567], ["O", 0.8594, 0.9806, 0.6624], ["O", 0.5259, 0.8799, 0.8255], ["O", 0.0105, 0.0573, 0.9621], ["O", 0.026, 0.8853, 0.6525], ["Sn", 0.3284, 0.2479, 0.691], ["O", 0.338, 0.6213, 0.8132], ["Si", 0.5121, 0.7397, 0.9455], ["O", 0.0508, 0.8123, 0.8723], ["O", 0.3812, 0.2038, 0.7703], ["O", 0.2903, 0.8433, 0.6637], ["Sn", 0.3795, 0.6444, 0.8901], ["O", 0.7535, 0.8007, 0.7038], ["Si", 0.0048, 0.754, 0.6337], ["Sn", 0.8765, 0.3482, 0.7664], ["Si", 0.1408, 0.8238, 0.8448], ["O", 0.1528, 0.2148, 0.918], ["O", 0.9801, 0.0126, 0.612], ["O", 0.8752, 0.6875, 0.6131], ["Si", 0.9129, 0.1079, 0.8725], ["O", 0.6495, 0.8164, 0.9625], ["O", 0.3074, 0.1644, 0.6168], ["Si", 0.533, 0.4878, 0.9331], ["O", 0.475, 0.2752, 0.7192], ["O", 0.3304, 0.6152, 0.759], ["O", 0.73, 0.3106, 0.8937], ["O", 0.5532, 0.7484, 0.872], ["Si", 0.8229, 0.2978, 0.623], ["Sn", 0.7658, 0.9935, 0.7656], ["O", 0.4723, 0.1873, 0.8573], ["O", 0.0248, 0.507, 0.9633], ["O", 0.6077, 0.8983, 0.6782], ["O", 0.404, 0.6442, 0.643], ["O", 0.4522, 0.358, 0.9124], ["O", 0.283, 0.1645, 0.9614], ["O", 0.8179, 0.1604, 0.6107], ["O", 0.3755, 0.7069, 0.7107], ["O", 0.9166, 0.4845, 0.7959], ["Si", 0.3726, 0.1429, 0.7394], ["O", 0.0542, 0.3689, 0.749], ["O", 0.1748, 0.3345, 0.964], ["O", 0.4408, 0.8094, 0.9239], ["O", 0.7961, 0.7754, 0.8545], ["Sn", 0.5311, 0.252, 0.8945], ["O", 0.4989, 0.6194, 0.9235], ["O", 0.4677, 0.9986, 0.615], ["Si", 0.7132, 0.7159, 0.7858], ["O", 0.0561, 0.2558, 0.87], ["Sn", 0.4097, 0.7709, 0.6715], ["Sn", 0.3279, 0.0001, 0.6388], ["O", 0.2081, 0.3409, 0.6129], ["O", 0.9594, 0.7654, 0.722], ["O", 0.1947, 0.6295, 0.9215], ["Si", 0.5776, 0.1367, 0.9482], ["O", 0.577, 0.8869, 0.7535], ["O", 0.7769, 0.7887, 0.7559], ["O", 0.6902, 0.3144, 0.6136], ["O", 0.3644, 0.6818, 0.9647], ["O", 0.2608, 0.775, 0.8439], ["O", 0.8191, 0.1209, 0.8967], ["O", 0.1272, 0.1552, 0.6549], ["O", 0.1754, 0.7078, 0.7354], ["O", 0.4961, 0.4875, 0.9644], ["O", 0.8643, 0.7784, 0.9089], ["O", 0.9728, 0.3778, 0.915], ["O", 0.0178, 0.7368, 0.7721], ["Si", 0.3807, 0.5654, 0.786], ["O", 0.4816, 0.1022, 0.9209], ["Si", 0.9339, 0.6378, 0.7979], ["O", 0.701, 0.3104, 0.747], ["O", 0.2957, 0.4478, 0.8851], ["Si", 0.0254, 0.6923, 0.7411], ["Si", 0.2566, 0.2659, 0.6343], ["O", 0.7817, 0.6299, 0.798], ["Si", 0.3176, 0.1505, 0.8466], ["O", 0.5858, 0.2646, 0.9659], ["Si", 0.293, 0.7533, 0.9438], ["Si", 0.1912, 0.2793, 0.8876], ["Si", 0.7418, 0.4383, 0.7257], ["Si", 0.7975, 0.7282, 0.7261], ["O", 0.905, 0.0634, 0.7358], ["O", 0.9492, 0.6035, 0.9206], ["O", 0.7416, 0.1895, 0.9407], ["O", 0.2371, 0.3552, 0.716], ["Si", 0.7205, 0.8482, 0.6744], ["O", 0.1238, 0.1491, 0.7791], ["O", 0.8344, 0.2875, 0.6559], ["O", 0.701, 0.5598, 0.7314], ["O", 0.9652, 0.4433, 0.6135], ["O", 0.6218, 0.8022, 0.6117], ["O", 0.6918, 0.534, 0.9269], ["Sn", 0.9299, 0.4679, 0.6726], ["Si", 0.5522, 0.6639, 0.6306], ["Si", 0.8137, 0.2492, 0.9108], ["O", 0.7624, 0.429, 0.6938], ["O", 0.2243, 0.9891, 0.8376], ["Si", 0.9919, 0.008, 0.6443], ["O", 0.3255, 0.8325, 0.7895], ["O", 0.2175, 0.1139, 0.7251], ["Si", 0.8497, 0.6631, 0.9307], ["O", 0.8151, 0.1683, 0.7842], ["O", 0.3557, 0.1084, 0.672], ["O", 0.5222, 0.5255, 0.6141], ["O", 0.096, 0.4918, 0.6905], ["O", 0.817, 0.0577, 0.8456], ["Si", 0.2851, 0.2441, 0.7889], ["O", 0.9668, 0.0007, 0.8806], ["Si", 0.3636, 0.782, 0.8174], ["O", 0.3117, 0.4001, 0.7833], ["O", 0.1553, 0.8385, 0.6152], ["O", 0.3222, 0.2412, 0.8206], ["Si", 0.1566, 0.1904, 0.9509]]}, "definitions": "The barrier for holes is the channel's valence edge less the insulator's, and that for electrons is the insulator's conduction edge less the channel's. By our own rule, the glass's valence edge passes over one filled level for every 20 anions, which in oxides usually puts it 0.2 to 0.7 eV under the highest, and with nitrogen can put it further. Its conduction edge passes over up to as many empty levels that are spread over fewer than ten atoms.", "run_times": ["r²SCAN and HSE06 on the channel's crystal (4 atoms): 11 s on 16 vCPUs (Intel Xeon).", "melt, quench and vibrations of the glass with PET-MAD, 6 runs (111 atoms): 986 to 2,793 s each on 4 vCPUs (AMD EPYC, Intel Xeon).", "r²SCAN relaxation of the glass in the DFT code, 6 runs (111 atoms): 178 to 680 s each on 16 vCPUs (AMD EPYC, Intel Xeon).", "levels of the glass in the DFT code, once with HSE06 and twice with dielectric-dependent PBE0, 6 runs (111 atoms): 250 to 629 s each on 16 vCPUs (AMD EPYC, Intel Xeon).", "melt and quench of the insulator on the channel with PET-MAD, 10 runs (297 atoms): 581 to 1,803 s each on 16 vCPUs (AMD EPYC, Intel Xeon).", "r²SCAN relaxation of the stack in the DFT code, 10 runs (387 atoms): 450 to 1,264 s each on 16 vCPUs (AMD EPYC, Intel Xeon)."]}